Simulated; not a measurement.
{"formula": "ZrNi6Al6", "space_group": "Immm", "property": "electric field gradients and quadrupole couplings", "method": {"name": "r²SCAN", "program": "our DFT code", "known_error": "In our tests on 74 crystals, none a known magnet or with a U, 83 quadrupole couplings lay typically 10% from the measured ones, but small ones can be far off, and in four salts with nearly degenerate d orbitals Fe's Mössbauer splittings were mostly 1.6 to 3 times too large."}, "notes": ["The gradients are for atoms at rest. Vzz is the tensor's principal value of largest size. A coupling is the size of eQVzz/h, for the isotope's tabulated quadrupole moment Q (Stone, IAEA, INDC(NDS)-0833, 2021). A site's number counts its element's sites in the structure's order.", "The gradients are those of the magnetic state, whose order, uneven filling of the orbitals or slight distortion can give a site a gradient or an asymmetry that the structure's symmetry forbids. Where it makes a site's atoms differ, the largest is given. An NQR line leaves out the hyperfine field of that order, which would split it."], "caution": "Some of these results are doubtful; see the notes after them.", "structure": {"cell": {"a": 4.862, "b": 8.194, "c": 8.458}, "sites": [["Zr", "2a", 0, 0, 0], ["Ni", "4h", 0, 0.2652, 0.5], ["Ni", "8k", 0.25, 0.25, 0.25], ["Al", "4g", 0, 0.3368, 0], ["Al", "4i", 0, 0, 0.3447], ["Al", "4j", 0.5, 0, 0.1877]], "relaxed_in": "r²SCAN", "starting_structure": "a calculated one from the Alexandria database"}, "values": {"sites": {"Zr": {"Vzz_1e21_V_per_m2": -4.36, "asymmetry": 0.11, "isotope": "91Zr", "quadrupole_coupling_size_MHz": 18.6, "highest_NQR_line_MHz": 5.56}, "Ni1": {"Vzz_1e21_V_per_m2": -2.48, "asymmetry": 0.05, "isotope": "61Ni", "quadrupole_coupling_size_MHz": 9.71, "highest_NQR_line_MHz": 4.86}, "Ni2": {"Vzz_1e21_V_per_m2": -2.16, "asymmetry": 0.55, "isotope": "61Ni", "quadrupole_coupling_size_MHz": 8.45, "highest_NQR_line_MHz": 4.43}, "Al1": {"Vzz_1e21_V_per_m2": 0.65, "asymmetry": 0.93, "Vzz_axis": "along a", "isotope": "27Al", "quadrupole_coupling_size_MHz": 2.3, "highest_NQR_line_MHz": 0.615}, "Al2": {"Vzz_1e21_V_per_m2": -2.66, "asymmetry": 0.98, "isotope": "27Al", "quadrupole_coupling_size_MHz": 9.42, "highest_NQR_line_MHz": 2.5}, "Al3": {"Vzz_1e21_V_per_m2": -2.78, "asymmetry": 0.89, "Vzz_axis": "along b", "isotope": "27Al", "quadrupole_coupling_size_MHz": 9.86, "highest_NQR_line_MHz": 2.65}}}, "ground_state": {"method": "r²SCAN", "program": "our DFT code", "energy_above_hull_meV_per_atom": 68, "magnetic_order": "ferromagnetic", "kind_of_order_is_decided_in_this_method": false}, "notes_on_the_results": {"notes": ["By Löwdin's projections, Al1's p orbital along the axis of Vzz holds 0.79 electrons, and the two across it 0.80 each on average; Al2's p orbital along the axis of Vzz holds 0.96 electrons, and the two across it 0.73 each on average; Al3's p orbital along the axis of Vzz holds 0.96 electrons, and the two across it 0.77 each on average. These counts move charge from anions to cations, so they compare only between sites with like neighbours, and to about 0.03 electron. In our tests such counts followed large changes of a gradient, but not always those of about 10%.", "The gradient at Ni1 and Ni2 is less sure than the known error says. In our repeats of gradients over 0.3 × 10²¹ V/m² that passed our other checks, our DFT code's and VASP's sizes differed by over a quarter at 17 of 48 sites of Ni and 12 of 44 of Ir, against 4% of all others.", "At Zr, Ni1 and Ni2, a coarser mesh of k-points may change the gradient by up to a quarter, or by 0.04 × 10²¹ V/m² where it is small.", "Where the asymmetry is near 1, Vzz's sign and axis say little.", "The remaining notes are on the crystal's structure and ground state.", "The magnetic order is undecided, since the lowest states are too close to rank with confidence. DFT often gives a metal weak moments that the real one lacks, so this one's may not be real."]}, "run_times": {"this_property": ["Our DFT code, r²SCAN single point with electric field gradients, 2 runs (13 atoms, spin-polarised): 38 s (540 k-points) and 75 s (1,215 k-points) on 16 vCPUs (AMD EPYC).", "Our DFT code, r²SCAN single point (13 atoms, 540 k-points, spin-polarised): 43 s on 16 vCPUs (AMD EPYC).", "Together these used 42 vCPU-minutes."]}}